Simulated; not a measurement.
{"formula": "PbCuScSe2S", "space_group": "Cmcm", "property": "effective masses", "method": {"name": "r²SCAN without spin–orbit coupling or phonons, as the bare bands' conductivity masses, averaged over each edge's carriers at 300 K", "program": "The DFT code and BoltzTraP2 26.3.1", "known_error": "Without spin–orbit coupling, masses in compounds of Tl, Pb, Bi, Po or At can be far off, and in our tests on two lead chalcogenides were about four times the measured ones or more."}, "notes": ["A carrier's mass is the harmonic mean over directions.", "The distance to the next band is the least at one k-point, among the states within 0.1 eV of the edge.", "Spin–orbit coupling on its heavy atoms can change the masses markedly.", "Coordinates of k are in the reciprocal axes of the conventional cell.", "The remaining notes are on the crystal's structure and ground state.", "r²SCAN puts Cu's and Ag's filled d levels too high, so such a compound's gap is typically 0.6 to 1.1 eV too narrow, and can close.", "With spin–orbit coupling a gap in r²SCAN is usually too narrow, so it needn't be nearer the real one than the gap without."], "structure": {"cell": {"a": 3.913, "b": 13.36, "c": 9.846}, "sites": [["Pb", "4c", 0, 0.2586, 0.25], ["Cu", "4c", 0, 0.5258, 0.25], ["Sc", "4a", 0, 0, 0], ["Se", "8f", 0, 0.3627, 0.5555], ["S", "4c", 0, 0.932, 0.25]], "relaxed_in": "r²SCAN", "starting_structure": "a calculated one from the Open Quantum Materials Database"}, "values": {"electron_mass_mₑ": 0.84, "electron_masses_by_direction_mₑ": {"along a": 0.6, "along b": 0.68, "along c": 2.3}, "electron_density_of_states_mass_mₑ": 3.4, "effective_density_of_conduction_states_at_300_K_per_cm3": 1.6e+20, "conduction_bottom_at": "near k = (0.38, 1, 0)", "distance_to_the_next_conduction_band_eV": 0.0, "hole_mass_mₑ": 0.99, "hole_masses_by_direction_mₑ": {"along a": 0.49, "along c": 1.6, "along b": 2.5}, "hole_density_of_states_mass_mₑ": 1.9, "effective_density_of_valence_states_at_300_K_per_cm3": 6.8e+19, "valence_top_at": "zone-boundary point k = (0, 1, 0)", "distance_to_the_next_valence_band_eV": 0.0}, "ground_state": {"method": "r²SCAN", "program": "dft", "energy_above_hull_meV_per_atom": 15, "magnetic_order": "none"}, "run_times": {"this_property": ["r²SCAN single point with band energies (12 atoms, 48 k-points, bands at 64 k-points): 26 s on 4 vCPUs (Intel Xeon).", "r²SCAN single point with band energies, 5 runs (12 atoms, 48 k-points): from 12 s (bands at 209 k-points) to 42 s (bands at 320 k-points) on 16 vCPUs, summing to 2.0 min.", "BoltzTraP2, band interpolation and Boltzmann transport (12 atoms, 8 bands, 766 irreducible k-points): 34 s on 4 vCPUs (AMD EPYC).", "Together these used 36 vCPU-minutes."]}}